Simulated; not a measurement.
{"formula": "Pb(NH3)2Br2", "space_group": "C2/m", "property": "band gap under pressure", "method": {"name": "r²SCAN+rVV10, from cells of slightly less and more volume with the shape and atoms relaxed, at 0 K", "program": "dft", "known_error": "In our tests of r²SCAN on nine mostly stiff crystals without moments, the gap's dE/d ln V was on average 1.0 eV from the measured one and its dE/dP 7 meV per GPa, though a soft crystal's error per GPa can be many times that."}, "notes": ["Its molecules, chains or layers are only weakly bound to one another, so the modulus, and any slope per GPa, is rough.", "The slopes leave out spin–orbit coupling, which can change them.", "The remaining notes are on the crystal's structure and ground state.", "Without spin–orbit coupling, the gap in r²SCAN+rVV10 of a halide of Tl or Pb is typically about 10% too narrow.", "With spin–orbit coupling a gap in r²SCAN+rVV10 is usually too narrow, so it needn't be nearer the real one than the gap without."], "caution": "Some of these results are doubtful; see the notes after them.", "values": {"gap_slope_with_pressure_meV_per_GPa": 91.7, "gap_slope_with_log_volume_eV": -0.81, "least_direct_gap_slope_with_log_volume_eV": 0.79, "hydrostatic_bulk_modulus_GPa": 8.8}, "structure": {"cell": {"a": 13.657, "b": 4.434, "c": 6.071, "beta": 97.42}, "sites": [["Pb", "2a", 0, 0, 0], ["N", "4i", 0.1381, 0, 0.349], ["H", "4i", 0.2048, 0, 0.2908], ["H", "8j", 0.1353, 0.1832, 0.449], ["Br", "4i", 0.3835, 0, 0.1882]], "relaxed_in": "r²SCAN+rVV10", "starting_structure": "a guess, made by putting other elements into another crystal's structure, and relaxing or resizing it with learned potentials"}, "ground_state": {"method": "r²SCAN+rVV10", "program": "dft", "energy_above_hull_meV_per_atom": 0, "band_gap_eV": 3.43, "band_gap_with_spin_orbit_eV": 2.99, "magnetic_order": "none"}, "notes_on_the_results": {"notes": ["With 2% less and more volume (steps of 0.02 in ln V), and the shape and atoms relaxed, the pressure changes by +0.19 and −0.16 GPa, which is a bulk modulus of 8.8 GPa. Each 1% of volume changes a by 0.27%, b by 0.11% and c by 0.49%, and the angles too.", "The r²SCAN+rVV10 gap changes by +18 meV when squeezed and by −15 meV when stretched, so dE/d ln V is −0.81 eV and dE/dP is 91.7 meV per GPa.", "The least direct gap changes by −18 meV when squeezed and by +14 meV when stretched, so its dE/d ln V is 0.79 eV and its dE/dP is −90.3 meV per GPa.", "Its elastic constants didn't settle whether the structure is mechanically stable, and these results are for it with its symmetry kept.", "A slope of under 1 eV in the volume is within the method's error, so even its sign is unsure."]}, "run_times": {"this_property": ["r²SCAN+rVV10 relaxation in a fixed cell, 9 runs (11 atoms, 240 k-points): from 3 s (1 step) to 21 s (7 steps) on 16 vCPUs, summing to 86 s.", "r²SCAN+rVV10 single point with band energies, 3 runs (11 atoms, 50 k-points, bands at 65 k-points): 5 to 8 s each on 16 vCPUs (Intel Xeon), summing to 21 s.", "Together these used 29 vCPU-minutes."]}}